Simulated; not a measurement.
{"formula": "K2NaInCl6", "space_group": "P2_1/c", "property": "phonon spectrum", "method": {"name": "harmonic phonons by finite displacements in r²SCAN+rVV10", "program": "The DFT code for the forces and phonopy 4.13 for the interpolation, with our own scripts for the force constants and sums", "known_error": "In our tests of r²SCAN on insulators without moments, the highest optical frequency at Γ, without any longitudinal shift, was typically 1.3% from the measured one (91 crystals) and the entropy at 298 K 1.2% (62), with nine in ten within about 6 and 4%, but one soft polar mode was 30% too low."}, "notes": ["The force constants are from frozen waves at 8 distinct wavevectors, on a superlattice that is at least 14 Å across.", "The LO–TO splitting is from Born charges and ε∞ found by perturbation theory with r²SCAN.", "The optical frequencies at Γ are without the shift of the longitudinal modes.", "The sums over the modes are given whether or not the crystal survives to each temperature, and leave out anharmonicity and thermal expansion.", "An instability between the calculated wavevectors could be missed, as could a weak one to a uniform strain.", "The Debye temperature is that of a Debye spectrum with the same mean frequency, and can lie far from the usual one, which rests on the sound waves.", "The dispersion's lines are in the reciprocal axes of the conventional cell, and run from Γ up to the wave that doubles the primitive cell. A point with * is interpolated, which is least sure for the lowest branches, and can make a real mode imaginary. At ζ = 0 the longitudinal modes have their shift for that direction.", "Wavevectors q are in the reciprocal axes of the conventional cell.", "The remaining notes are on the crystal's structure and ground state.", "The gap of a halide in r²SCAN+rVV10 is typically 25 to 35% too narrow, by our tests."], "caution": "The crystal's structure or ground state is in some doubt; see the notes after the results.", "values": {"has_imaginary_modes": false, "highest_frequency_cm-1": 303, "optical_frequencies_at_gamma_cm-1": [43, 51, 60, 62, 65, 68, 72, 75, 80, 81, 83, 88, 89, 91, 94, 96, 97, 100, 102, 105, 107, 109, 114, 115, 117, 123, 128, 132, 135, 146, 148, 148, 153, 154, 154, 156, 158, 164, 174, 180, 182, 184, 187, 195, 197, 197, 198, 204, 239, 256, 257, 259, 260, 270, 272, 281, 285], "highest_longitudinal_frequency_at_gamma_cm-1": 303, "frequencies_at_zone_boundary_cm-1": {"q = (1/2, 0, 0)": [23, 34, 39, 45, 47, 49, 54, 58, 66, 67, 74, 81, 85, 85, 86, 89, 94, 96, 96, 102, 108, 109, 110, 114, 116, 119, 121, 131, 132, 136, 137, 141, 143, 144, 151, 152, 156, 157, 158, 161, 165, 170, 171, 175, 177, 178, 184, 191, 210, 211, 219, 219, 251, 251, 256, 257, 288, 288, 291, 291], "q = (0, 0, 1/2)": [29, 29, 34, 34, 55, 55, 60, 60, 69, 69, 78, 78, 80, 80, 93, 93, 95, 95, 97, 97, 101, 101, 106, 106, 114, 114, 120, 120, 129, 129, 144, 144, 148, 148, 150, 150, 153, 153, 161, 161, 168, 168, 178, 178, 184, 184, 191, 191, 196, 196, 223, 223, 257, 257, 259, 259, 285, 285, 290, 290], "q = (0, 1/2, 1/2)": [35, 35, 42, 42, 49, 49, 56, 56, 70, 70, 71, 71, 84, 84, 89, 89, 91, 91, 100, 100, 108, 108, 112, 112, 125, 125, 130, 130, 135, 135, 136, 136, 143, 143, 146, 146, 156, 156, 159, 159, 169, 169, 172, 172, 176, 176, 187, 187, 211, 211, 219, 219, 250, 250, 256, 256, 291, 291, 292, 292], "q = (1/2, 1/2, 0)": [35, 35, 44, 44, 49, 49, 53, 53, 58, 58, 69, 69, 74, 74, 88, 88, 92, 92, 94, 94, 105, 105, 111, 111, 120, 120, 131, 131, 136, 136, 141, 141, 144, 144, 147, 147, 157, 157, 159, 159, 166, 166, 182, 182, 188, 188, 191, 191, 214, 214, 218, 218, 258, 258, 261, 261, 276, 276, 286, 286], "q = (1/2, 1/2, 1/2)": [36, 36, 47, 47, 49, 49, 54, 54, 64, 64, 69, 69, 70, 70, 78, 78, 90, 90, 96, 96, 104, 104, 109, 109, 118, 118, 127, 127, 134, 134, 142, 142, 144, 144, 145, 145, 157, 157, 162, 162, 168, 168, 184, 184, 193, 193, 198, 198, 200, 200, 235, 235, 258, 258, 262, 262, 271, 271, 282, 282], "q = (0, 1/2, 0)": [38, 38, 44, 44, 51, 51, 57, 57, 62, 62, 76, 76, 77, 77, 84, 84, 93, 93, 97, 97, 107, 107, 116, 116, 121, 121, 126, 126, 129, 129, 137, 137, 142, 142, 148, 148, 155, 155, 159, 159, 170, 170, 173, 173, 180, 180, 199, 199, 210, 210, 213, 213, 250, 250, 270, 270, 281, 281, 288, 288], "q = (1/2, 0, 1/2)": [39, 39, 42, 42, 45, 45, 58, 58, 67, 67, 68, 68, 80, 80, 90, 90, 93, 93, 97, 97, 108, 108, 113, 113, 116, 116, 126, 126, 130, 130, 142, 142, 144, 144, 151, 151, 153, 153, 160, 160, 164, 164, 174, 174, 182, 182, 200, 200, 211, 211, 212, 212, 251, 251, 270, 270, 278, 278, 287, 287]}, "dispersion_cm-1": {"(ζ, 0, 0)": {"ζ = 0": [0, 0, 0, 43, 51, 60, 62, 65, 68, 72, 75, 80, 81, 83, 88, 90, 91, 95, 96, 97, 102, 102, 105, 107, 109, 114, 115, 117, 127, 128, 132, 142, 146, 148, 151, 153, 154, 156, 158, 164, 164, 174, 182, 182, 187, 188, 195, 197, 198, 204, 205, 239, 257, 258, 259, 267, 272, 281, 285, 294], "ζ = 1/4*": [26, 29, 44, 46, 48, 51, 55, 61, 65, 70, 73, 74, 78, 79, 89, 89, 90, 97, 98, 100, 104, 106, 109, 112, 113, 119, 119, 119, 130, 135, 141, 143, 146, 146, 148, 149, 154, 158, 159, 161, 165, 167, 176, 179, 182, 185, 191, 197, 203, 205, 210, 229, 255, 255, 260, 263, 279, 286, 287, 292], "ζ = 1/2": [23, 34, 39, 45, 47, 49, 54, 58, 66, 67, 74, 81, 85, 85, 86, 89, 94, 96, 96, 102, 108, 109, 110, 114, 116, 119, 121, 131, 132, 136, 137, 141, 143, 144, 151, 152, 156, 157, 158, 161, 165, 170, 171, 175, 177, 178, 184, 191, 210, 211, 219, 219, 251, 251, 256, 257, 288, 288, 291, 291]}, "(0, ζ, 0)": {"ζ = 0": [0, 0, 0, 43, 51, 60, 62, 65, 68, 72, 77, 80, 81, 83, 88, 89, 91, 94, 96, 98, 100, 102, 106, 107, 112, 114, 117, 117, 123, 127, 132, 135, 146, 148, 151, 153, 154, 154, 158, 164, 174, 177, 180, 183, 184, 193, 195, 197, 197, 198, 205, 239, 256, 259, 260, 270, 272, 281, 285, 293], "ζ = 1/4*": [23, 24, 40, 47, 52, 57, 58, 61, 64, 65, 69, 76, 79, 83, 87, 89, 93, 94, 97, 99, 101, 105, 108, 109, 117, 119, 119, 125, 127, 133, 134, 137, 142, 145, 147, 151, 152, 158, 161, 164, 169, 175, 177, 178, 179, 188, 197, 202, 203, 204, 204, 226, 254, 255, 269, 270, 271, 284, 285, 291], "ζ = 1/2": [38, 38, 44, 44, 51, 51, 57, 57, 62, 62, 76, 76, 77, 77, 84, 84, 93, 93, 97, 97, 107, 107, 116, 116, 121, 121, 126, 126, 129, 129, 137, 137, 142, 142, 148, 148, 155, 155, 159, 159, 170, 170, 173, 173, 180, 180, 199, 199, 210, 210, 213, 213, 250, 250, 270, 270, 281, 281, 288, 288]}, "(0, 0, ζ)": {"ζ = 0": [0, 0, 0, 43, 52, 60, 62, 65, 68, 72, 75, 81, 81, 83, 88, 91, 92, 94, 96, 97, 101, 102, 105, 107, 109, 115, 117, 117, 123, 127, 132, 146, 148, 148, 153, 154, 154, 156, 158, 160, 164, 174, 182, 183, 187, 188, 195, 197, 198, 200, 204, 239, 257, 257, 259, 260, 272, 281, 285, 303], "ζ = 1/4*": [15, 18, 33, 39, 46, 57, 60, 67, 70, 71, 76, 78, 81, 85, 90, 90, 95, 95, 96, 99, 101, 103, 104, 106, 109, 116, 117, 118, 125, 129, 136, 147, 148, 149, 149, 154, 154, 156, 157, 162, 164, 172, 182, 182, 185, 186, 192, 195, 196, 197, 210, 235, 257, 257, 259, 260, 277, 284, 285, 299], "ζ = 1/2": [29, 29, 34, 34, 55, 55, 60, 60, 69, 69, 78, 78, 80, 80, 93, 93, 95, 95, 97, 97, 101, 101, 106, 106, 114, 114, 120, 120, 129, 129, 144, 144, 148, 148, 150, 150, 153, 153, 161, 161, 168, 168, 178, 178, 184, 184, 191, 191, 196, 196, 223, 223, 257, 257, 259, 259, 285, 285, 290, 290]}}, "density_of_states": {"bin_width_cm-1": 20, "percent_of_modes": [0, 4, 9, 9, 11, 9, 9, 13, 8, 7, 5, 2, 5, 3, 5, 0]}, "mean_frequency_cm-1": 142, "mean_frequency_by_element_cm-1": {"K": 105, "Na": 165, "In": 135, "Cl": 151}, "debye_temperature_of_the_mean_frequency_K": 272, "widest_gap_cm-1": 11, "branch_groups": [{"branches": 52, "range_cm-1": [0, 239], "kinetic_energy_percent": {"Cl": 57, "K": 23, "Na": 11}}, {"branches": 8, "range_cm-1": [250, 303], "kinetic_energy_percent": {"Cl": 81, "In": 16}}], "zero_point_energy_meV_per_atom": 26.3, "vibrational_free_energy_meV_per_atom": {"50 K": 25, "100 K": 20, "200 K": -4, "298 K": -38, "600 K": -189, "1000 K": -448}, "vibrational_entropy_J_per_K_mol_atoms": {"50 K": 5.7, "100 K": 15.2, "200 K": 29.3, "298 K": 38.6, "600 K": 55.6, "1000 K": 68.2}, "isochoric_heat_capacity_J_per_K_mol_atoms": {"50 K": 9.6, "100 K": 17.6, "200 K": 22.5, "298 K": 23.8, "600 K": 24.6, "1000 K": 24.8}, "isochoric_specific_heat_at_298_K_J_per_g_K": 0.555, "mean_on_site_force_constant_N_per_m": {"K": 29, "Na": 39, "In": 169, "Cl": 59}, "rms_displacement_along_one_axis_at_298_K_Å": {"K": 0.18, "Na": 0.151, "In": 0.121, "Cl": 0.164}, "rms_displacement_along_one_axis_at_0_K_Å": {"K": 0.071, "Na": 0.072, "In": 0.042, "Cl": 0.066}, "rms_displacement_by_axis_at_298_K_Å": {"K": {"a": 0.19, "b": 0.171, "c": 0.184}, "Na": {"a": 0.157, "b": 0.148, "c": 0.148}, "In": {"a": 0.126, "b": 0.118, "c": 0.122}, "Cl": {"a": 0.168, "b": 0.162, "c": 0.165}}}, "structure": {"cell": {"a": 7.017, "b": 7.377, "c": 12.298, "beta": 124.53}, "sites": [["K", "4e", 0.2266, 0.0739, 0.7508], ["Na", "2a", 0, 0, 0], ["In", "2d", 0.5, 0, 0.5], ["Cl", "4e", 0.1596, 0.1864, 0.4545], ["Cl", "4e", 0.2725, 0.7104, 0.4551], ["Cl", "4e", 0.3512, 0.0173, 0.26]], "relaxed_in": "r²SCAN+rVV10", "starting_structure": "a calculated one from the Alexandria database"}, "ground_state": {"method": "r²SCAN+rVV10", "program": "dft", "energy_above_hull_meV_per_atom": 0, "magnetic_order": "none"}, "notes_on_the_results": {"notes": ["The zone's boundary is listed only where a wave doubles the cell. The softest mode there has 68% of its kinetic energy on Cl and 26% on K. Cl moves furthest.", "The remaining notes are on the crystal's structure and ground state.", "Learned potentials relaxed some other structures of this formula and put them higher, and DFT didn't calculate them, so one may still be lower."]}, "run_times": {"this_property": ["r²SCAN+rVV10 single point (20 atoms, 32 k-points): 55 s on 4 vCPUs (Intel Xeon).", "r²SCAN+rVV10 single point, 144 runs: from 5 s (20 atoms, 32 k-points) to 55 s (40 atoms, 16 k-points) on 16 vCPUs, summing to 58 min.", "r²SCAN DFPT permittivity and Born charges with their ground state (20 atoms, 24 k-points, further k-points of its own for the field's response): 24 s on 16 vCPUs (Intel Xeon).", "phonopy, phonon spectrum and thermal properties from given force constants (20 atoms): 4 s on 4 vCPUs (AMD EPYC).", "phonopy, phonon density of states from given force constants (20 atoms): 2 s on 4 vCPUs (AMD EPYC).", "phonopy, phonon dispersion from given force constants (20 atoms): 2 s on 4 vCPUs (AMD EPYC).", "Together these used 16 vCPU-hours."]}}